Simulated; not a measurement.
{"formula": "U2OsAl3", "space_group": "P6_3/mmc", "property": "electric field gradients and quadrupole couplings", "method": {"name": "r²SCAN", "program": "dft", "known_error": "These runs use the DFT code's usual PAW data, as the ground state did."}, "notes": ["The gradients are for atoms at rest. Vzz is the tensor's principal value of largest size. A coupling is the size of eQVzz/h, for the isotope's tabulated quadrupole moment Q (Stone, IAEA, INDC(NDS)-0833, 2021).", "Spin–orbit coupling is left out, which can move the gradients at and beside U and Os. In our tests it moved some heavy elements' by next to nothing, and Bi's in Bi₂Se₃ by over half.", "We haven't compared a gradient at Os with measurement, so the known error doesn't cover it.", "The gradients are those of the magnetic state, whose order, uneven filling of the orbitals or slight distortion can give a site a gradient or an asymmetry that the structure's symmetry forbids. Where it makes a site's atoms differ, the largest is given. An NQR line leaves out the hyperfine field of that order, which would split it.", "The remaining notes are on the crystal's structure and ground state.", "A partly filled 5f shell has several states in r²SCAN, and a calculation can end in one that is up to 0.1 eV per atom above the lowest, with another gap and another ranking of the magnetic orders. In our tests, r²SCAN's volumes for metals with moments on uranium ran from 4% too small to 7% too large.", "DFT can miss strong correlation in the 5f bands of uranium, so the real states at the Fermi level may be quite different.", "r²SCAN can give a metal moments that are too large, or that the real one lacks, and can choose the wrong order."], "caution": "Some of these results are doubtful; see the notes after them.", "values": {"sites": {"U": {"Vzz_1e21_V_per_m2": null}, "Os": {"Vzz_1e21_V_per_m2": 8.18, "asymmetry": 0.0, "Vzz_axis": "along c", "isotope": "189Os", "quadrupole_coupling_size_MHz": 170, "highest_NQR_line_MHz": 85.0}, "Al": {"Vzz_1e21_V_per_m2": -1.86, "asymmetry": 0.02, "isotope": "27Al", "quadrupole_coupling_size_MHz": 6.6, "highest_NQR_line_MHz": 1.98}}}, "structure": {"cell": {"a": 5.438, "c": 8.829}, "sites": [["U", "4f", "1/3", "2/3", 0.0486], ["Os", "2a", 0, 0, 0], ["Al", "6h", 0.8377, 0.6754, 0.25]], "relaxed_in": "r²SCAN", "starting_structure": "a calculated one from the Materials Project"}, "ground_state": {"method": "r²SCAN", "program": "dft", "energy_above_hull_meV_per_atom": 0, "magnetic_order": "ferromagnetic"}, "notes_on_the_results": {"notes": ["In 10²¹ V/m², Vzz comes out as +16.3 (asymmetry 0.00) at U. That isn't given as a value, since the f shell may be partly filled, and this calculation can't be relied on for which of its orbitals are filled.", "By Löwdin's projections in the DFT code, Os's d orbitals hold 7.00 electrons, and dxy + dx²−y² − (dxz + dyz)/2 − dz² is +0.05, with z along the axis of Vzz. These counts move charge from anions to cations, so they compare only between sites with like neighbours, and to about 0.03 electron. A positive imbalance makes Vzz more positive, but uneven p orbitals, which aren't counted, often outweigh it.", "At Al, a coarser mesh of k-points may change the gradient by up to a quarter, or by 0.04 × 10²¹ V/m² where it is small.", "The remaining notes are on the crystal's structure and ground state.", "The ground state's moments on uranium are the spins alone, without the orbital moments that spin–orbit coupling brings. The real moments on uranium, and their order, may be quite different, and in many such metals they vanish."]}, "run_times": {"this_property": ["r²SCAN single point with electric field gradients (12 atoms, 1,152 k-points, spin-polarised): 2.7 min on 4 vCPUs (Intel Xeon).", "r²SCAN single point with electric field gradients on a coarser k-mesh as a check (12 atoms, 486 k-points, spin-polarised): 3.6 min on 4 vCPUs (Intel Xeon).", "r²SCAN single point (12 atoms, 600 k-points, spin-polarised): 48 s on 16 vCPUs (AMD EPYC).", "Together these used 38 vCPU-minutes."]}}